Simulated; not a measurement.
{"formula": "Rb6Au2ICl3", "space_group": "C2/m", "property": "electric field gradients and quadrupole couplings", "method": {"name": "r²SCAN+rVV10", "program": "dft", "known_error": "These runs use's own PAW data, which differ from the ground state's."}, "notes": ["The gradients are for atoms at rest. Vzz is the tensor's principal value of largest size. A coupling is the size of eQVzz/h, for the isotope's tabulated quadrupole moment Q (Stone, IAEA, INDC(NDS)-0833, 2021). A site's number counts its element's sites in the structure's order.", "Spin–orbit coupling is left out, which can move the gradients at and beside Au and I. In our tests it moved some heavy elements' by next to nothing, and Bi's in Bi₂Se₃ by over half.", "The remaining notes are on the crystal's structure and ground state.", "In our tests on compounds of Rh, Ir, Pd, Pt or Au with oxygen or a halogen, the gap in r²SCAN+rVV10 was typically 30 to 50% narrower than HSE06's, which may itself be too wide."], "structure": {"cell": {"a": 20.981, "b": 4.765, "c": 9.646, "beta": 104.4}, "sites": [["Rb", "4i", 0.1635, 0, 0.5925], ["Rb", "4i", 0.1743, 0, 0.0791], ["Rb", "4i", 0.4975, 0, 0.2702], ["Au", "4i", 0.332, 0, 0.6631], ["I", "2a", 0, 0, 0], ["Cl", "2c", 0, 0, 0.5], ["Cl", "4i", 0.3347, 0, 0.1672]], "relaxed_in": "r²SCAN+rVV10", "starting_structure": "a calculated one from the Alexandria database"}, "values": {"sites": {"Rb1": {"Vzz_1e21_V_per_m2": -0.43, "asymmetry": 0.79, "isotope": "87Rb", "quadrupole_coupling_size_MHz": 1.38, "highest_NQR_line_MHz": 0.761}, "Rb2": {"Vzz_1e21_V_per_m2": -1.42, "asymmetry": 0.21, "isotope": "87Rb", "quadrupole_coupling_size_MHz": 4.6, "highest_NQR_line_MHz": 2.32}, "Rb3": {"Vzz_1e21_V_per_m2": 1.28, "asymmetry": 0.23, "isotope": "87Rb", "quadrupole_coupling_size_MHz": 4.14, "highest_NQR_line_MHz": 2.09}, "Au": {"Vzz_1e21_V_per_m2": 2.83, "asymmetry": 0.25, "Vzz_axis": "at 50° to its shortest bond (to Rb)", "isotope": "197Au", "quadrupole_coupling_size_MHz": 37.4, "highest_NQR_line_MHz": 18.9}, "I": {"Vzz_1e21_V_per_m2": -2.66, "asymmetry": 0.64, "isotope": "127I", "quadrupole_coupling_size_MHz": 44.3, "highest_NQR_line_MHz": 12.4}, "Cl1": {"Vzz_1e21_V_per_m2": -0.62, "asymmetry": 0.52, "isotope": "35Cl", "quadrupole_coupling_size_MHz": 1.23, "highest_NQR_line_MHz": 0.641}, "Cl2": {"Vzz_1e21_V_per_m2": -0.58, "asymmetry": 0.08, "isotope": "35Cl", "quadrupole_coupling_size_MHz": 1.15, "highest_NQR_line_MHz": 0.574}}}, "ground_state": {"method": "r²SCAN+rVV10", "program": "dft", "energy_above_hull_meV_per_atom": 52, "magnetic_order": "none"}, "notes_on_the_results": {"notes": ["By Löwdin's projections in the DFT code, Au's d orbitals hold 9.96 electrons, and dxy + dx²−y² − (dxz + dyz)/2 − dz² is 0.00, with z along the axis of Vzz. These counts move charge from anions to cations, so they compare only between sites with like neighbours, and to about 0.03 electron. A positive imbalance makes Vzz more positive, but uneven p orbitals, which aren't counted, often outweigh it.", "The gradient at Au is less sure than the known error says. Those of linear gold(I) were 11 to 38% too small, and those of square-planar gold(III) up to 1.9 mm/s off, most of all where the measured one is near zero."]}, "run_times": {"this_property": ["r²SCAN+rVV10 single point with electric field gradients (12 atoms, 96 k-points): 34 s on 4 vCPUs (Intel Xeon).", "r²SCAN+rVV10 single point (12 atoms, 96 k-points): 48 s on 16 vCPUs (Intel Xeon).", "Together these used 15 vCPU-minutes."]}}